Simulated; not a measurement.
{"series": "AlN with 12 X on cation sites and 12 Sn on cation sites, in a cell of 48 formula units, stress-free", "what_changes": "the element X", "about": "These values are gathered from the members' own records, and the series may have further members that aren't given here. A pair of members is compared in the methods that have both. The methods disagree on it if two put it in opposite orders, each by more than any stated margin, and it's otherwise too close to tell if one is within that margin. Signs are counted likewise. A percentage is null where the mean size is within the margin. Agreement between methods doesn't show that they're right.", "quantities": [{"quantity": "the rock salt phase's energy over the wurtzite phase's, in meV per formula unit", "methods_and_checks": ["DFT, from structures that the learned potential PET-MAD proposed. Each semilocal functional has its own relaxations, and any other method is a single point on those of r²SCAN+rVV10. Rock salt's cations are always quasi-random. The nearest checks against measurements follow, for r²SCAN+rVV10. The dopant's share past which rock salt is lower than wurtzite, against where it first appears in films: 33% off on 4 values (mark 25%). This missed our marks. It's 49% against 35 to 40% in AlScN, 37% against 58% in ZnMgO, and 19% against 30% in AlCrN."], "members": [{"member": "Be", "r²SCAN+rVV10": 442.0, "r²SCAN": 471.0, "PBEsol": 390.5, "LDA": 388.5, "HSE06": 453.8}, {"member": "Mg", "r²SCAN+rVV10": 231.5, "r²SCAN": 277.7, "PBEsol": 185.0, "LDA": 172.6, "HSE06": 259.9}, {"member": "Ca", "r²SCAN+rVV10": 201.6, "r²SCAN": 244.7, "PBEsol": 156.2, "LDA": 138.4, "HSE06": 243.5}, {"member": "Sr", "note": "No value, as the rock salt phase distorted past our own limit of 0.40 Å rms."}, {"member": "Zn", "r²SCAN+rVV10": 427.5, "r²SCAN": 475.3, "PBEsol": 386.5, "LDA": 388.2, "HSE06": 456.2}], "agreement": {"margin": 2.0, "all methods": {"on_each_member's_sign": {"agree": 4, "disagree": 0}, "on_each_pair's_order": {"agree": 5, "disagree": 1}}, "r²SCAN against r²SCAN+rVV10": {"on_each_member's_sign": {"agree": 4, "disagree": 0}, "on_each_pair's_order": {"agree": 5, "disagree": 1}, "mean_difference": 41.5, "mean_absolute_difference_as_percent_of_the_mean_size": 12.8, "mean_absolute_difference_in_changes_between_members_as_percent_of_their_mean_size": 6.5}, "PBEsol against r²SCAN+rVV10": {"on_each_member's_sign": {"agree": 4, "disagree": 0}, "on_each_pair's_order": {"agree": 6, "disagree": 0}, "mean_difference": -46.1, "mean_absolute_difference_as_percent_of_the_mean_size": 14.2, "mean_absolute_difference_in_changes_between_members_as_percent_of_their_mean_size": 3.6}, "LDA against r²SCAN+rVV10": {"on_each_member's_sign": {"agree": 4, "disagree": 0}, "on_each_pair's_order": {"agree": 5, "disagree": 0, "too_close_to_tell": 1}, "mean_difference": -53.7, "mean_absolute_difference_as_percent_of_the_mean_size": 16.5, "mean_absolute_difference_in_changes_between_members_as_percent_of_their_mean_size": 8.4}, "HSE06 against r²SCAN+rVV10": {"on_each_member's_sign": {"agree": 4, "disagree": 0}, "on_each_pair's_order": {"agree": 5, "disagree": 1}, "mean_difference": 27.7, "mean_absolute_difference_as_percent_of_the_mean_size": 8.5, "mean_absolute_difference_in_changes_between_members_as_percent_of_their_mean_size": 9.9}}}, {"quantity": "the wurtzite phase's gap, in eV", "methods_and_checks": ["DFT, from structures that the learned potential PET-MAD proposed. Each semilocal functional has its own relaxations, and any other method is a single point on those of r²SCAN+rVV10. The gap counts a defect's level. The nearest checks against measurements follow. The HSE06 gap, against AlScN, AlBN, AlYN and ZnMgO films: 12% off on 13 values (mark 10%); the changes are 39% off; 7 of 8 go the right way. This missed our marks."], "members": [{"member": "Be", "r²SCAN+rVV10": 2.06, "r²SCAN": 2.08, "PBEsol": 1.57, "LDA": 1.68, "HSE06": 2.87}, {"member": "Mg", "r²SCAN+rVV10": 1.29, "r²SCAN": 1.3, "PBEsol": 0.88, "LDA": 1.01, "HSE06": 2.06}, {"member": "Ca", "r²SCAN+rVV10": 0.73, "r²SCAN": 0.72, "PBEsol": 0.39, "LDA": 0.5, "HSE06": 1.47}, {"member": "Sr", "r²SCAN+rVV10": 0.31, "r²SCAN": 0.32, "PBEsol": 0.04, "LDA": 0.09, "HSE06": 1.02}, {"member": "Zn", "r²SCAN+rVV10": 0.9, "r²SCAN": 0.92, "PBEsol": 0.53, "LDA": 0.64, "HSE06": 1.74}], "agreement": {"margin": 0.03, "all methods": {"on_each_member's_sign": {"agree": 5, "disagree": 0}, "on_each_pair's_order": {"agree": 10, "disagree": 0}}, "r²SCAN against r²SCAN+rVV10": {"on_each_member's_sign": {"agree": 5, "disagree": 0}, "on_each_pair's_order": {"agree": 10, "disagree": 0}, "mean_difference": 0.01, "mean_absolute_difference_as_percent_of_the_mean_size": 1.3, "mean_absolute_difference_in_changes_between_members_as_percent_of_their_mean_size": 1.7}, "PBEsol against r²SCAN+rVV10": {"on_each_member's_sign": {"agree": 5, "disagree": 0}, "on_each_pair's_order": {"agree": 10, "disagree": 0}, "mean_difference": -0.376, "mean_absolute_difference_as_percent_of_the_mean_size": 35.5, "mean_absolute_difference_in_changes_between_members_as_percent_of_their_mean_size": 12.6}, "LDA against r²SCAN+rVV10": {"on_each_member's_sign": {"agree": 5, "disagree": 0}, "on_each_pair's_order": {"agree": 10, "disagree": 0}, "mean_difference": -0.274, "mean_absolute_difference_as_percent_of_the_mean_size": 25.9, "mean_absolute_difference_in_changes_between_members_as_percent_of_their_mean_size": 9.1}, "HSE06 against r²SCAN+rVV10": {"on_each_member's_sign": {"agree": 5, "disagree": 0}, "on_each_pair's_order": {"agree": 10, "disagree": 0}, "mean_difference": 0.774, "mean_absolute_difference_as_percent_of_the_mean_size": 73.2, "mean_absolute_difference_in_changes_between_members_as_percent_of_their_mean_size": 8.1}}}, {"quantity": "the barrier to uniform reversal by the layered hexagonal structure, in meV per formula unit", "methods_and_checks": ["DFT, from structures that the learned potential PET-MAD proposed. Each semilocal functional has its own relaxations, and any other method is a single point on those of r²SCAN+rVV10. A barrier is its top over the starting state, so it leaves out the larger climb from any lower structure on the way. Barriers have no measured values. The nearest checks against measurements follow, for r²SCAN+rVV10. The steepest slope of a uniform reversal's energy against its polarisation, in stress-free cells, against alloy films' coercive fields: 4.0 times as large on 9 values (mark 50%). This missed our marks. In clamped AlScN it's 6 times. Films switch by nuclei and moving walls. That slope's relative changes, against those of coercive fields: the changes are 39% off; 12 of 14 go the right way. This met our marks."], "members": [{"member": "Be", "r²SCAN+rVV10": 300.4, "r²SCAN": 303.5, "PBEsol": 280.1, "LDA": 287.1, "HSE06": 300.7}, {"member": "Mg", "r²SCAN+rVV10": 203.0, "r²SCAN": 213.2, "PBEsol": 182.1, "LDA": 181.5, "HSE06": 209.0}, {"member": "Ca", "r²SCAN+rVV10": 207.0, "r²SCAN": 218.1, "PBEsol": 175.0, "LDA": 169.7, "HSE06": 216.0}, {"member": "Sr", "note": "Its own record lists a doubt. In r²SCAN, the reversed state of the route by the layered hexagonal structure had 1 of its 24 columns turn back.", "r²SCAN+rVV10": 278.0, "PBEsol": 240.0, "LDA": 239.2, "HSE06": 284.4}, {"member": "Zn", "r²SCAN+rVV10": 293.7, "r²SCAN": 302.3, "PBEsol": 271.7, "LDA": 279.0, "HSE06": 296.0}], "agreement": {"margin": 2.0, "all methods": {"on_each_member's_sign": {"agree": 5, "disagree": 0}, "on_each_pair's_order": {"agree": 8, "disagree": 1, "too_close_to_tell": 1}}, "PBEsol against r²SCAN+rVV10": {"on_each_member's_sign": {"agree": 5, "disagree": 0}, "on_each_pair's_order": {"agree": 9, "disagree": 1}, "mean_difference": -26.6, "mean_absolute_difference_as_percent_of_the_mean_size": 10.4, "mean_absolute_difference_in_changes_between_members_as_percent_of_their_mean_size": 16.5}, "LDA against r²SCAN+rVV10": {"on_each_member's_sign": {"agree": 5, "disagree": 0}, "on_each_pair's_order": {"agree": 9, "disagree": 1}, "mean_difference": -25.1, "mean_absolute_difference_as_percent_of_the_mean_size": 9.8, "mean_absolute_difference_in_changes_between_members_as_percent_of_their_mean_size": 26.1}, "HSE06 against r²SCAN+rVV10": {"on_each_member's_sign": {"agree": 5, "disagree": 0}, "on_each_pair's_order": {"agree": 10, "disagree": 0}, "mean_difference": 4.8, "mean_absolute_difference_as_percent_of_the_mean_size": 1.9, "mean_absolute_difference_in_changes_between_members_as_percent_of_their_mean_size": 7.6}, "r²SCAN against r²SCAN+rVV10": {"on_each_member's_sign": {"agree": 4, "disagree": 0}, "on_each_pair's_order": {"agree": 5, "disagree": 0, "too_close_to_tell": 1}, "mean_difference": 8.25, "mean_absolute_difference_as_percent_of_the_mean_size": 3.3, "mean_absolute_difference_in_changes_between_members_as_percent_of_their_mean_size": 6.8}}}, {"quantity": "the barrier on the lowest free path found, in meV per formula unit", "methods_and_checks": ["DFT, from structures that the learned potential PET-MAD proposed. Each semilocal functional has its own relaxations, and any other method is a single point on those of r²SCAN+rVV10. A barrier is its top over the starting state, so it leaves out the larger climb from any lower structure on the way. On a free path the rows of atoms needn't reverse in step, so its barrier depends on the cell's size. The main method is r²SCAN+rVV10. The other methods have only the saddle that is highest in the main one. Barriers have no measured values. The nearest checks against measurements follow, for r²SCAN+rVV10. The steepest slope of a uniform reversal's energy against its polarisation, in stress-free cells, against alloy films' coercive fields: 4.0 times as large on 9 values (mark 50%). This missed our marks. In clamped AlScN it's 6 times. Films switch by nuclei and moving walls. That slope's relative changes, against those of coercive fields: the changes are 39% off; 12 of 14 go the right way. This met our marks."], "members": [{"member": "Be", "r²SCAN+rVV10": 73.5, "r²SCAN": 70.2, "PBEsol": 72.2, "LDA": 75.5, "HSE06": 71.1}, {"member": "Mg", "r²SCAN+rVV10": 82.5, "r²SCAN": 78.8, "PBEsol": 79.1, "LDA": 82.0, "HSE06": 77.1}, {"member": "Ca", "r²SCAN+rVV10": 58.6, "r²SCAN": 56.3, "PBEsol": 59.6, "LDA": 61.6, "HSE06": 55.7}, {"member": "Sr", "r²SCAN+rVV10": 40.7, "r²SCAN": 39.2, "PBEsol": 42.5, "LDA": 43.1, "HSE06": 38.7}, {"member": "Zn", "r²SCAN+rVV10": 90.5, "r²SCAN": 86.4, "PBEsol": 87.8, "LDA": 91.9, "HSE06": 84.7}], "agreement": {"margin": 2.0, "all methods": {"on_each_member's_sign": {"agree": 5, "disagree": 0}, "on_each_pair's_order": {"agree": 10, "disagree": 0}}, "r²SCAN against r²SCAN+rVV10": {"on_each_member's_sign": {"agree": 5, "disagree": 0}, "on_each_pair's_order": {"agree": 10, "disagree": 0}, "mean_difference": -2.98, "mean_absolute_difference_as_percent_of_the_mean_size": 4.3, "mean_absolute_difference_in_changes_between_members_as_percent_of_their_mean_size": 5.3}, "PBEsol against r²SCAN+rVV10": {"on_each_member's_sign": {"agree": 5, "disagree": 0}, "on_each_pair's_order": {"agree": 10, "disagree": 0}, "mean_difference": -0.92, "mean_absolute_difference_as_percent_of_the_mean_size": 2.9, "mean_absolute_difference_in_changes_between_members_as_percent_of_their_mean_size": 11.4}, "LDA against r²SCAN+rVV10": {"on_each_member's_sign": {"agree": 5, "disagree": 0}, "on_each_pair's_order": {"agree": 10, "disagree": 0}, "mean_difference": 1.66, "mean_absolute_difference_as_percent_of_the_mean_size": 2.7, "mean_absolute_difference_in_changes_between_members_as_percent_of_their_mean_size": 6.5}, "HSE06 against r²SCAN+rVV10": {"on_each_member's_sign": {"agree": 5, "disagree": 0}, "on_each_pair's_order": {"agree": 10, "disagree": 0}, "mean_difference": -3.7, "mean_absolute_difference_as_percent_of_the_mean_size": 5.3, "mean_absolute_difference_in_changes_between_members_as_percent_of_their_mean_size": 8.6}}}, {"quantity": "the polarisation that reverses by the layered hexagonal structure, in μC/cm²", "methods_and_checks": ["DFT, from structures that the learned potential PET-MAD proposed. Each semilocal functional has its own relaxations, and any other method is a single point on those of r²SCAN+rVV10. The nearest checks against measurements follow, for r²SCAN+rVV10. The polarisation, against the remanent one of AlScN, AlBN, AlYN, AlGdN, GaScN and ZnMgO films: 7% off on 15 values (mark 10%); the changes are 37% off; 6 of 6 go the right way. This met our marks."], "members": [{"member": "Be", "r²SCAN+rVV10": 131.9, "r²SCAN": 131.5, "PBEsol": 131.9, "LDA": 134.0}, {"member": "Mg", "r²SCAN+rVV10": 121.3, "r²SCAN": 121.1, "PBEsol": 120.8, "LDA": 122.9}, {"member": "Ca", "r²SCAN+rVV10": 109.4, "r²SCAN": 109.2, "PBEsol": 109.2, "LDA": 110.9}, {"member": "Sr", "note": "Its own record lists a doubt. In r²SCAN, the reversed state of the route by the layered hexagonal structure had 1 of its 24 columns turn back.", "r²SCAN+rVV10": 105.9}, {"member": "Zn", "r²SCAN+rVV10": 126.9, "r²SCAN": 126.4, "PBEsol": 126.8, "LDA": 129.2}], "agreement": {"margin": 0.3, "all methods": {"on_each_member's_sign": {"agree": 4, "disagree": 0}, "on_each_pair's_order": {"agree": 6, "disagree": 0}}, "r²SCAN against r²SCAN+rVV10": {"on_each_member's_sign": {"agree": 4, "disagree": 0}, "on_each_pair's_order": {"agree": 6, "disagree": 0}, "mean_difference": -0.325, "mean_absolute_difference_as_percent_of_the_mean_size": 0.3, "mean_absolute_difference_in_changes_between_members_as_percent_of_their_mean_size": 1.5}, "PBEsol against r²SCAN+rVV10": {"on_each_member's_sign": {"agree": 4, "disagree": 0}, "on_each_pair's_order": {"agree": 6, "disagree": 0}, "mean_difference": -0.2, "mean_absolute_difference_as_percent_of_the_mean_size": 0.2, "mean_absolute_difference_in_changes_between_members_as_percent_of_their_mean_size": 2.2}, "LDA against r²SCAN+rVV10": {"on_each_member's_sign": {"agree": 4, "disagree": 0}, "on_each_pair's_order": {"agree": 6, "disagree": 0}, "mean_difference": 1.87, "mean_absolute_difference_as_percent_of_the_mean_size": 1.5, "mean_absolute_difference_in_changes_between_members_as_percent_of_their_mean_size": 4.0}}}]}